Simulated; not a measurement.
{"formula": "CdZn4Te4Se", "space_group": "Imm2", "property": "core-level shift in X-ray photoemission", "of": {"line": "Se 3d", "reference": "2H-NbSe₂, in space group 194"}, "method": {"name": "r²SCAN without spin–orbit coupling, with a core electron taken out of one atom in a supercell of 80 atoms, and the valence electrons relaxed (ΔSCF). Our own script subtracts the reference crystal's result", "program": "VASP 6.6.1, with our DFT code and pydefect 0.10.1 for a charged supercell's images", "known_error": "In our tests on 31 lines of mostly covalent crystals with a gap and no oxygen or halogen, it missed the measured shifts by 0.3 eV on average, usually too high, and by about 0.9 in diamond, AlN and ZnS, while in ionic oxides most shifts were about 1 eV too high."}, "notes": ["The hole leaves the supercell charged. The screening part includes a correction of +0.16 eV for its periodic images, with the electrons' permittivity of 7.5 to 7.6 that our DFT code gives in r²SCAN.", "Counted from the valence band's top, as the known error's measurements of such crystals are too, a shift tells as much of that top as of the atom's charge. Counted from the Fermi level, as most spectra are, the line would lie higher by up to that top's real distance from the conduction band. The top is r²SCAN's, whose error differs between kinds of state, so a small shift between two crystals with unlike tops may be the functional's.", "If the valence band's top is mainly of the p states of Te, spin–orbit coupling would raise it, and the shift with it, by tenths of an eV.", "A positive shift is a higher binding energy than the reference's. The initial-state part is from the level's depth in the ground state, and the screening part is positive where the hole is screened less well than in the reference. Satellites, vibrations and surfaces are left out.", "The level's depth is from the crystal's own cell, and the screening part from two runs of the supercell with the same settings, with the hole and without. There the hole's atom is a species of its own, and the others may have softer PAW files.", "The reference was calculated at its measured structure.", "The remaining notes are on the crystal's structure and ground state.", "The gap in r²SCAN+rVV10 is typically 20 to 30% too narrow, by our tests.", "With spin–orbit coupling a gap in r²SCAN+rVV10 is usually too narrow, so it needn't be nearer the real one than the gap without."], "structure": {"cell": {"a": 4.304, "b": 21.417, "c": 6.097}, "sites": [["Cd", "2a", 0, 0, 0], ["Zn", "4d", 0, 0.2029, 0.0334], ["Zn", "4d", 0, 0.4032, 0.0313], ["Te", "4d", 0, 0.1029, 0.2845], ["Te", "4d", 0, 0.3027, 0.2844], ["Se", "2b", 0, 0.5, 0.2459]], "relaxed_in": "r²SCAN+rVV10", "starting_structure": "a calculated one, made by putting other elements into a structure from the Materials Project or the Crystallography Open Database and relaxing it with the learned potential PET-OMat"}, "values": {"binding_energy_from_the_valence_band_top_eV": 53.7, "binding_energy_shift_eV": 0.6, "initial_state_part_eV": -0.02, "screening_part_eV": 0.62, "counted_from": "the valence band's top", "reference_counted_from": "the Fermi level"}, "ground_state": {"method": "r²SCAN+rVV10", "program": "our DFT code", "energy_above_hull_meV_per_atom": 13, "magnetic_order": "none"}, "run_times": {"this_property": ["Our DFT code, r²SCAN DFPT permittivity and Born charges with their ground state (10 atoms, 60 k-points, 405-point k-mesh for the density and further k-points of its own for the field's response): 1.7 min on 16 vCPUs (AMD EPYC).", "pydefect, image-charge correction: 2 s on 4 vCPUs (AMD EPYC).", "Its runs, timed or not, include those on its reference."]}}